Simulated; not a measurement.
{"material": "amorphous Sb₂₄As₁₈Se₅₈", "nominal_atomic_percent": {"As": 18.0, "Sb": 24.0, "Se": 58.0}, "how_its_cells_were_made": "A learned potential (a NEP) cooled 6 melts of about 100 atoms (starting temperature 1200 K) at 0.7 K/ps, under 0.3 GPa, and another, PET-MAD, annealed them. VASP, in r²SCAN+rVV10 without spin, then relaxed each glass's atoms and volume at 0 K. The melts were cooled under a load, which was chosen to bring six trial glasses near their measured densities. So fast a quench leaves more disorder than a real glass has, and the composition may really crystallise or unmix.", "cell": "Number 3 of 6. One cell's values scatter about the glass's.", "atoms_in_the_cell": {"As": 18, "Sb": 24, "Se": 58}, "structure": {"method": "A learned potential's quench, last relaxed in r²SCAN+rVV10 by our DFT code.", "cubic_cell_side_angstrom": 14.41, "positions_angstrom": {"As": [[13.37, 10.87, 4.35], [1.55, 5.68, 3.83], [7.13, 5.85, 2.45], [3.21, 6.41, 11.88], [8.76, 10.99, 8.06], [5.88, 4.11, 8.8], [4.57, 0.18, 3.66], [5.49, 1.62, 9.14], [10.58, 8.74, 10.02], [4.87, 8.43, 8.88], [4.71, 3.62, 12.25], [13.9, 1.38, 7.81], [8.55, 7.63, 11.15], [9.26, 0.63, 2.86], [8.0, 3.96, 11.24], [6.36, 5.83, 14.38], [12.58, 11.63, 7.82], [0.04, 7.2, 11.03]], "Sb": [[11.61, 6.35, 12.56], [5.33, 12.85, 0.29], [1.49, 8.86, 5.37], [9.82, 7.25, 4.98], [0.99, 9.27, 9.64], [11.56, 11.89, 2.61], [4.03, 10.77, 12.05], [3.16, 2.05, 6.27], [11.55, 12.23, 12.98], [12.06, 3.78, 9.77], [0.15, 10.76, 0.56], [10.6, 3.87, 1.68], [7.66, 13.1, 5.45], [8.38, 10.41, 1.05], [4.17, 8.29, 2.67], [5.74, 6.14, 6.06], [4.92, 12.47, 8.03], [12.8, 1.16, 3.26], [1.74, 2.44, 2.05], [9.03, 0.75, 11.87], [0.25, 4.7, 13.51], [1.46, 13.09, 9.69], [12.65, 5.27, 6.18], [1.14, 0.89, 12.88]], "Se": [[6.43, 11.55, 12.73], [9.41, 12.69, 0.04], [12.74, 6.1, 8.76], [1.11, 7.85, 2.89], [2.72, 0.64, 0.48], [5.66, 1.5, 11.57], [2.47, 11.58, 7.8], [6.91, 7.66, 7.93], [9.26, 7.13, 13.38], [9.57, 10.43, 3.42], [6.8, 8.14, 3.0], [12.62, 3.74, 3.39], [10.81, 0.23, 4.71], [5.85, 10.55, 9.6], [1.19, 6.39, 6.18], [4.17, 2.55, 3.16], [3.98, 5.77, 3.49], [3.55, 13.24, 11.21], [11.71, 2.38, 7.55], [8.25, 13.36, 8.04], [13.74, 12.65, 5.95], [11.53, 0.07, 11.64], [1.6, 7.97, 12.83], [10.7, 10.8, 6.56], [12.84, 6.21, 0.39], [5.24, 7.46, 11.07], [9.25, 5.6, 10.01], [9.55, 6.37, 2.36], [14.41, 2.6, 9.83], [2.76, 14.11, 5.12], [2.38, 3.04, 11.92], [13.56, 13.14, 0.05], [9.81, 11.03, 10.22], [12.23, 9.81, 1.18], [0.62, 2.69, 6.09], [12.01, 8.88, 11.93], [5.74, 11.39, 5.79], [13.72, 2.34, 14.16], [8.8, 2.26, 9.71], [4.68, 7.48, 0.13], [3.94, 5.08, 7.68], [3.09, 1.42, 8.82], [5.36, 3.59, 0.15], [6.57, 11.76, 2.29], [9.41, 3.05, 13.06], [12.35, 7.48, 4.77], [10.02, 5.06, 6.26], [8.67, 2.93, 3.16], [6.27, 0.92, 5.27], [11.07, 1.01, 1.25], [13.44, 9.37, 7.88], [0.91, 11.44, 2.98], [1.87, 6.04, 9.9], [4.02, 8.69, 5.63], [2.08, 4.8, 0.92], [0.17, 11.27, 11.08], [7.06, 3.84, 6.79], [3.34, 11.21, 0.22]]}}, "density": {"method": "The volume that VASP's r²SCAN+rVV10 gave after the learned potential's quench.", "known_error": "It was about 4% under the measured density in 32 chalcogenide glasses and films.", "g_per_cm3": 4.91}, "thermal_conductivity": {"method": "Calculated by the harmonic theory of Allen and Feldman, in r²SCAN+rVV10 without spin, by our plane-wave PAW DFT code. That relaxed the cell's atoms again at its volume, to 0.003 eV/Å, and found its force constants by perturbation theory, at 300 eV and Γ. They were interpolated to 4×4×4 wavevectors, with the long-ranged forces of the Born charges. A mode's diffusivity sums its couplings to the others by the heat flux, and we gave that sum's delta function a Gaussian's standard deviation of 0.35 meV, which is four spacings of the lower half of the modes. The modes have Bose–Einstein statistics, and the structure is frozen at every temperature. Anharmonicity, the long free paths of sound waves, any electrons' heat and a film's interfaces are left out.", "known_error": "It usually reads low, and it failed its check on changes. For about 35 chalcogenide glasses and films at room temperature, it gave a median of about 0.75 of the measured value, and 0.6 to 1.15 for eight in ten. Most bulk selenides read about 0.7, as did Ge₂Sb₂Te₅, the best-measured film, while one laboratory's films and two Te-rich glasses mostly read high. It followed the changes among bulk Ge–Ga–Se glasses, but among like tellurides it did worse than assuming none. Other temperatures are unchecked, and many such glasses soften or crystallise below 600 K.", "at_300_k_w_per_m_k": 0.15, "along_x_y_and_z_at_300_k_w_per_m_k": [0.174, 0.133, 0.144], "by_temperature_w_per_m_k": {"100 K": 0.136, "150 K": 0.144, "200 K": 0.148, "250 K": 0.149, "300 K": 0.15, "400 K": 0.152, "500 K": 0.152, "600 K": 0.152}}, "dielectric_response": {"method": "Perturbation theory in r²SCAN+rVV10 by our DFT code, on one shifted k-point, with the ions' part from the harmonic modes at Γ. One soft mode can dominate that part in a cell.", "known_error": "These weren't checked against measurements, and defect levels in a quenched cell's gap can inflate them. In 99 chalcogenide cells the electronic constant was a median 6% above that of a method in VASP, and the static one 9%.", "electronic_dielectric_constant": 9.48, "static_dielectric_constant": 16.8, "mean_born_charges_e": {"As": 1.51, "Sb": 2.85, "Se": -1.65}}, "run_times": ["r²SCAN+rVV10 relaxation, perturbation theory with a field and Allen–Feldman sums in our DFT code (100 atoms): 1,037 s on 16 vCPUs (AMD EPYC)."]}